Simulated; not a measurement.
{"formula": "La6ZnIn5", "space_group": "Cmmm", "property": "relaxed structure and formation energy", "method": {"name": "r²SCAN", "program": "dft", "known_error": "On alloys and other crystals with few anions or none in our tests, it missed measured formation enthalpies by 0.05 eV per atom and volumes by 1.5% on average. Its competing phases and elements may have used any of our builds. Put on one zero, their energies agreed within 0.13 meV per atom in nine of ten, but about one magnetic run in fifty ended in another state."}, "notes": ["A learned potential took the relaxation's first steps, and DFT finished it. No distortion of lower symmetry was looked for, except any that an order of spins or orbitals brings, so the crystal may be unstable against one.", "The hull is built from a list of measured and predicted phases of these elements, in the same method. Most of those were relaxed by a learned potential and then loosely by DFT, which in a few left the potential's cell as it was.", "The states at the Fermi level are averaged over about 0.1 eV.", "A label such as La1 counts that element's sites, in the structure's order.", "The formation energy is relative to double hcp La, hcp Zn and tetragonal In.", "Our list of phases has no other structure of this formula, so none was compared."], "structure": {"cell": {"a": 5.564, "b": 16.715, "c": 7.849}, "sites": [["La", "4k", 0, 0, 0.243], ["La", "8n", 0, 0.3367, 0.2451], ["Zn", "2b", 0.5, 0, 0], ["In", "2c", 0.5, 0, 0.5], ["In", "4i", 0, 0.1662, 0], ["In", "4j", 0, 0.1684, 0.5]], "relaxed_in": "r²SCAN", "before_relaxation": {"source": "a calculated one from the Alexandria database", "space_group": "Cmmm", "cell": {"a": 5.562, "b": 16.678, "c": 7.859}, "sites": [["La", "4k", 0, 0, 0.2426], ["La", "8n", 0, 0.3365, 0.2453], ["Zn", "2b", 0.5, 0, 0], ["In", "2c", 0.5, 0, 0.5], ["In", "4i", 0, 0.1666, 0], ["In", "4j", 0, 0.1681, 0.5]]}}, "values": {"formation_energy_eV_per_atom": -0.585, "energy_above_hull_meV_per_atom": 23, "cohesive_energy_eV_per_atom": 3.67, "band_gap_eV": 0.0, "states_at_fermi_level_per_eV_per_atom": 0.61, "unenhanced_sommerfeld_coefficient_mJ_per_K2_per_mol_of_atoms": 1.45, "density_g_per_cm3": 6.7, "volume_Å3_per_atom": 30.42, "magnetic_order": "none", "dimensions_of_bonding": 3, "is_polar": false, "nearest_neighbours_Å": {"La–Zn": 3.34, "La–In": 3.37}, "neighbours": {"La1": "6 In (2 at 3.37, 2 at 3.44 and 2 at 3.46 Å), 2 Zn at 3.37 Å and 6 La (1 at 3.81, 4 at 3.90 and 1 at 4.03 Å)", "La2": "1 Zn at 3.34 Å, 7 In at 3.38 to 3.45 Å and 6 La at 3.85 to 4.02 Å", "Zn": "8 La (4 at 3.34 and 4 at 3.37 Å) [cube]", "In1": "8 La (4 at 3.38 and 4 at 3.44 Å)", "In2": "8 La (2 at 3.37, 4 at 3.38 and 2 at 3.44 Å)", "In3": "8 La (4 at 3.43, 2 at 3.45 and 2 at 3.46 Å)"}, "shortest_distances_of_other_pairs_Å": {"In–In": 3.9, "Zn–In": 3.92}, "lowest_mixture_of_other_formulas": [{"formula": "LaIn", "space_group": "I4/mmm", "share_of_atoms": 0.708, "formation_energy_eV_per_atom": -0.66, "structure_is_from": "our own calculations"}, {"formula": "La5In3", "space_group": "I4/mcm", "share_of_atoms": 0.167, "formation_energy_eV_per_atom": -0.547, "structure_is_by_analogy": true}, {"formula": "LaZn2", "space_group": "Imma", "share_of_atoms": 0.125, "formation_energy_eV_per_atom": -0.4, "structure_is_from": "the Materials Project"}], "energy_above_that_mixture_meV_per_atom": 23}, "notes_on_the_results": {"notes": ["The relaxed crystal is itself among the listed phases, one from Alexandria.", "No lower state came from starting with parallel or opposed spins."]}, "run_times": {"relaxation_and_ground_state": ["The learned potential PET-MAD, first guess at the structure, which DFT may not use (12 atoms): 10 s on 4 vCPUs (AMD EPYC).", "r²SCAN single point, 2 runs (12 atoms): 17 s (120 k-points, light settings) and 26 s (24 k-points, spin-polarised) on 4 vCPUs (AMD EPYC).", "r²SCAN single point, 10 runs: from 14 s to 32 s (both of those: 12 atoms, 120 k-points, spin-polarised, light settings) on 16 vCPUs (AMD EPYC), summing to 3.3 min.", "r²SCAN relaxation (12 atoms, 120 k-points, 4 steps): 15 s on 16 vCPUs (AMD EPYC).", "r²SCAN single point with band energies (12 atoms, 144 k-points, bands at 124 k-points): 30 s on 16 vCPUs (AMD EPYC).", "Together these used 68 vCPU-minutes."]}}